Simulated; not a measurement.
{"formula": "Cs3In5Ga4", "space_group": "I-4m2", "property": "effective masses", "method": {"name": "r²SCAN without spin–orbit coupling or phonons, as the bare bands' conductivity masses, averaged over each edge's carriers at 300 K", "program": "The DFT code and BoltzTraP2 26.3.1", "known_error": "In our tests against HSE06 with spin–orbit coupling, r²SCAN's mean masses were 8% off for the electrons of 12 semiconductors and 13% off for the holes of nine, which were mostly too light."}, "notes": ["A carrier's mass is the harmonic mean over directions.", "The distance to the next band is the least at one k-point, among the states within 0.1 eV of the edge.", "Coordinates of k are in the reciprocal axes of the conventional cell."], "caution": "The crystal's structure or ground state is in some doubt; see the notes after the results.", "structure": {"cell": {"a": 6.844, "c": 16.014}, "sites": [["Cs", "2a", 0, 0, 0], ["Cs", "4f", 0, 0.5, 0.1256], ["In", "2b", 0, 0, 0.5], ["In", "8i", 0.209, 0, 0.223], ["Ga", "8i", 0.3198, 0, 0.3946]], "relaxed_in": "r²SCAN", "starting_structure": "a calculated one from the Open Quantum Materials Database"}, "values": {"electron_mass_mₑ": 0.13, "electron_masses_by_direction_mₑ": {"in the ab plane": 0.1, "along c": 0.26}, "electron_density_of_states_mass_mₑ": 0.32, "effective_density_of_conduction_states_at_300_K_per_cm3": 4.5e+18, "conduction_bottom_at": "near k = (0.59, 0.41, 0)", "distance_to_the_next_conduction_band_eV": 0.52, "hole_mass_mₑ": 0.31, "hole_masses_by_direction_mₑ": {"in the ab plane": 0.24, "along c": 0.8}, "hole_density_of_states_mass_mₑ": 1.2, "effective_density_of_valence_states_at_300_K_per_cm3": 3.2e+19, "valence_top_at": "near k = (0.43, 0.43, 0.02)", "distance_to_the_next_valence_band_eV": 0.27}, "ground_state": {"method": "r²SCAN", "program": "dft", "energy_above_hull_meV_per_atom": 0, "magnetic_order": "none"}, "notes_on_the_results": {"notes": ["The remaining notes are on the crystal's structure and ground state.", "In r²SCAN, a gap as narrow as this crystal's is often half the real one, or less."]}, "run_times": {"this_property": ["r²SCAN single point with band energies, 2 runs (12 atoms, 75 k-points): 12 s (bands at 1 k-point) and 23 s (bands at 20 k-points) on 4 vCPUs (Intel Xeon).", "r²SCAN single point with band energies, 5 runs (12 atoms, 75 k-points): from 19 s (bands at 247 k-points) to 31 s (bands at 124 k-points) on 16 vCPUs, summing to 2.0 min.", "BoltzTraP2, band interpolation and Boltzmann transport (12 atoms, 5 bands, 614 irreducible k-points): 13 s on 4 vCPUs (AMD EPYC).", "Together these used 35 vCPU-minutes."]}}